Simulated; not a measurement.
{"formula": "Y2Sc5Ni3", "space_group": "Cmc2_1", "property": "altermagnetism and spin splitting", "method": {"name": "r²SCAN", "program": "dft", "known_error": "Its classing of a given order agreed with a second analysis for all 137 antiferromagnets in our tests, so it is as sure as the calculated order and structure."}, "caution": "The crystal's structure or ground state is in some doubt; see the notes after the results.", "structure": {"cell": {"a": 3.473, "b": 28.946, "c": 8.518}, "sites": [["Y", "4a", 0, 0.0207, 0], ["Y", "4a", 0, 0.3265, 0.0677], ["Sc", "4a", 0, 0.0878, 0.3355], ["Sc", "4a", 0, 0.1993, 0.2345], ["Sc", "4a", 0, 0.214, 0.8734], ["Sc", "4a", 0, 0.3731, 0.517], ["Sc", "4a", 0, 0.4361, 0.1886], ["Ni", "4a", 0, 0.1219, 0.7889], ["Ni", "4a", 0, 0.2552, 0.5693], ["Ni", "4a", 0, 0.4754, 0.7747]], "relaxed_in": "r²SCAN", "starting_structure": "a calculated one from the Alexandria database"}, "values": {"is_altermagnet": false, "largest_spin_moment_within_a_sphere_μB": 0.18}, "ground_state": {"method": "r²SCAN", "program": "dft", "energy_above_hull_meV_per_atom": 53, "magnetic_order": "antiferromagnetic", "kind_of_order_is_decided_in_this_method": false}, "notes_on_the_results": {"notes": ["In the calculated order, spins are parallel out to 6.05 Å, and opposed in all of the Ni1–Sc1 pairs at 6.08 Å and in none of the Sc1–Y2 pairs at 6.10 Å. An element's sites are numbered as they come in the structure. The real crystal's pattern can be another.", "It isn't an altermagnet, since a translation takes one spin's atoms to the other's, which makes the two spins' bands the same at every k-point. None of the orders that were searched is one.", "The remaining notes are on the crystal's structure and ground state.", "The magnetic order is undecided, since the lowest states are too close to rank with confidence. DFT often gives a metal weak moments that the real one lacks, so this one's may not be real."]}}